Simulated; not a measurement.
{"formula": "Ba2MgSnTe5", "space_group": "Cmc2_1", "property": "Mössbauer parameters", "of": {"nucleus": "119Sn"}, "method": {"name": "r²SCAN+rVV10", "program": "dft", "known_error": "In our tests its isomer shifts missed 27 measured ones by 0.12 mm/s on average, and its splittings were typically a quarter off, and too large for tin(II)."}, "notes": ["The parameters are for atoms at rest. Velocities are for the γ ray of 23.87 keV. The splitting has the sign of eQVzz, for the excited level's tabulated quadrupole moment Q of −132 mb (Stone, IAEA, INDC(NDS)-0833, 2021).", "The isomer shift is against CaSnO₃ or SnO₂, from the density at the nucleus by a straight line that is fitted to the measured shifts of 27 sites. How well it ranks similar crystals hasn't been tested.", "Spin–orbit coupling is left out, which can move the gradients at and beside Sn and Te. In our tests it moved some heavy elements' by next to nothing, and Bi's in Bi₂Se₃ by over half."], "caution": "The crystal's structure or ground state is in some doubt; see the notes after the results.", "values": {"sites": {"Sn": {"isomer_shift_mm_per_s": 1.97, "quadrupole_splitting_mm_per_s": -0.37, "Vzz_1e21_V_per_m2": 4.15, "asymmetry": 0.62, "Vzz_axis": "along a"}}}, "structure": {"cell": {"a": 4.453, "b": 21.295, "c": 13.623}, "sites": [["Ba", "4a", 0, 0.1249, 0], ["Ba", "4a", 0, 0.1272, 0.3769], ["Mg", "4a", 0, 0.2284, 0.7241], ["Sn", "4a", 0, 0.4329, 0.1375], ["Te", "4a", 0, 0.0356, 0.7571], ["Te", "4a", 0, 0.2913, 0.3568], ["Te", "4a", 0, 0.3113, 0.0696], ["Te", "4a", 0, 0.3566, 0.6895], ["Te", "4a", 0, 0.4959, 0.9615]], "relaxed_in": "r²SCAN+rVV10", "starting_structure": "a calculated one from the Alexandria database"}, "ground_state": {"method": "r²SCAN+rVV10", "program": "dft", "energy_above_hull_meV_per_atom": 38, "magnetic_order": "none"}, "notes_on_the_results": {"notes": ["By Löwdin's projections, Sn's valence shell holds 1.41 s and 2.26 p electrons, of which the p orbital along the axis of Vzz holds 0.76 electrons, and the two across it 0.75 each on average. These counts move charge from anions to cations, so they compare only between sites with like neighbours, and to about 0.03 electron. In our tests an imbalance of under 0.2 electron followed the gradient poorly. In a few test crystals an s electron was worth about +3.6 mm/s of shift, and a p electron −0.4.", "The remaining notes are on the crystal's structure and ground state.", "In r²SCAN+rVV10, a gap as narrow as this crystal's is often half the real one, or less.", "Spin–orbit coupling takes the ground state's density of states at the Fermi level from 0.00 to 0.04 per eV per atom."]}, "run_times": {"this_property": ["r²SCAN+rVV10 single point with electric field gradients (18 atoms, 81 k-points): 25 s on 16 vCPUs (AMD EPYC).", "r²SCAN+rVV10 single point (18 atoms, 81 k-points): 38 s on 16 vCPUs (AMD EPYC).", "Together these used 17 vCPU-minutes."]}}